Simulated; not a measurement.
{"formula": "Sr2Ag3GaAl4", "space_group": "P-4m2", "property": "electric field gradients and quadrupole couplings", "method": {"name": "r²SCAN", "program": "dft", "known_error": "In our tests on 74 crystals, 83 quadrupole couplings of various elements lay typically 10% from the measured ones, and within 25% four times in five, though small ones can be far off."}, "notes": ["The gradients are for atoms at rest. Vzz is the tensor's principal value of largest size. A coupling is the size of eQVzz/h, for the isotope's tabulated quadrupole moment Q (Stone, IAEA, INDC(NDS)-0833, 2021). A site's number counts its element's sites in the structure's order."], "caution": "Some of these results are doubtful; see the notes after them.", "structure": {"cell": {"a": 4.425, "c": 11.111}, "sites": [["Sr", "2g", 0, 0.5, 0.248], ["Ag", "1a", 0, 0, 0], ["Ag", "2g", 0, 0.5, 0.6321], ["Ga", "1b", 0.5, 0.5, 0], ["Al", "1c", 0.5, 0.5, 0.5], ["Al", "1d", 0, 0, 0.5], ["Al", "2g", 0, 0.5, 0.8688]], "relaxed_in": "r²SCAN", "starting_structure": "a calculated one from the Alexandria database"}, "values": {"sites": {"Sr": {"Vzz_1e21_V_per_m2": 2.55, "asymmetry": 0.51, "isotope": "87Sr", "quadrupole_coupling_size_MHz": 18.8, "highest_NQR_line_MHz": 3.07}, "Ag1": {"Vzz_1e21_V_per_m2": -2.88, "asymmetry": 0.0}, "Ag2": {"Vzz_1e21_V_per_m2": -1.35, "asymmetry": 0.5}, "Ga": {"Vzz_1e21_V_per_m2": -4.25, "asymmetry": 0.0, "isotope": "69Ga", "quadrupole_coupling_size_MHz": 17.6, "highest_NQR_line_MHz": 8.8}, "Al1": {"Vzz_1e21_V_per_m2": -0.72, "asymmetry": 0.0, "Vzz_axis": "along c", "isotope": "27Al", "quadrupole_coupling_size_MHz": 2.54, "highest_NQR_line_MHz": 0.763}, "Al2": {"Vzz_1e21_V_per_m2": -0.6, "asymmetry": 0.0, "Vzz_axis": "along c", "isotope": "27Al", "quadrupole_coupling_size_MHz": 2.12, "highest_NQR_line_MHz": 0.635}, "Al3": {"Vzz_1e21_V_per_m2": 0.16, "asymmetry": 0.04, "Vzz_axis": "at right angles to c", "isotope": "27Al", "quadrupole_coupling_size_MHz": 0.559, "highest_NQR_line_MHz": 0.168}}}, "ground_state": {"method": "r²SCAN", "program": "dft", "energy_above_hull_meV_per_atom": 52, "magnetic_order": "none"}, "notes_on_the_results": {"notes": ["At Al1, a coarser mesh of k-points changes the gradient by 7%.", "At Al3, a coarser mesh of k-points changes the gradient by 20%.", "By Löwdin's projections, Al1's p orbital along the axis of Vzz holds 0.86 electrons, and the two across it 0.75 each on average; Al2's p orbital along the axis of Vzz holds 0.84 electrons, and the two across it 0.75 each on average; Al3's p orbital along the axis of Vzz holds 0.82 electrons, and the two across it 0.74 each on average. These counts move charge from anions to cations, so they compare only between sites with like neighbours, and to about 0.03 electron. In our tests an imbalance of under 0.2 electron followed the gradient poorly.", "At Sr, Ag1, Ag2 and Ga, a coarser mesh of k-points may change the gradient by up to a quarter, or by 0.04 × 10²¹ V/m² where it is small."]}, "run_times": {"this_property": ["r²SCAN single point with electric field gradients (10 atoms, 1,960 k-points): 27 s on 16 vCPUs (AMD EPYC).", "r²SCAN single point with electric field gradients (10 atoms, 800 k-points): 33 s on 4 vCPUs (AMD EPYC).", "r²SCAN single point (10 atoms, 384 k-points): 19 s on 4 vCPUs (AMD EPYC).", "Together these used 11 vCPU-minutes."]}}